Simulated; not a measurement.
{"formula": "C20H15AuN2Sn", "space_group": "C2/c", "property": "electric field gradients and quadrupole couplings", "method": {"name": "r²SCAN+rVV10", "program": "dft", "known_error": "These runs use's own PAW data, which differ from the ground state's."}, "notes": ["The gradients are for atoms at rest. Vzz is the tensor's principal value of largest size. A coupling is the size of eQVzz/h, for the isotope's tabulated quadrupole moment Q (Stone, IAEA, INDC(NDS)-0833, 2021). A site's number counts its element's sites in the structure's order.", "Spin–orbit coupling is left out, which can move the gradients at and beside Au and Sn. In our tests it moved some heavy elements' by next to nothing, and Bi's in Bi₂Se₃ by over half.", "Our tests had no ²H, and no ¹⁴N in a molecule. Where water or a CH₃, NH₃ or NH₄ group turns, a measured coupling is an average, and can be far smaller.", "The remaining notes are on the crystal's structure and ground state.", "The gap in r²SCAN+rVV10 is typically 20 to 30% too narrow, by our tests."], "values": {"sites": {"N": {"Vzz_1e21_V_per_m2": -5.69, "asymmetry": 0.04, "isotope": "14N", "quadrupole_coupling_size_MHz": 2.81, "highest_NQR_line_MHz": 2.14}, "H1": {"Vzz_1e21_V_per_m2": 2.75, "asymmetry": 0.06, "isotope": "2H", "quadrupole_coupling_size_MHz": 0.19, "highest_NQR_line_MHz": 0.145}, "H2": {"Vzz_1e21_V_per_m2": 2.72, "asymmetry": 0.08, "isotope": "2H", "quadrupole_coupling_size_MHz": 0.188, "highest_NQR_line_MHz": 0.145}, "H3": {"Vzz_1e21_V_per_m2": 2.68, "asymmetry": 0.08, "isotope": "2H", "quadrupole_coupling_size_MHz": 0.185, "highest_NQR_line_MHz": 0.142}, "H4": {"Vzz_1e21_V_per_m2": 2.77, "asymmetry": 0.06, "isotope": "2H", "quadrupole_coupling_size_MHz": 0.192, "highest_NQR_line_MHz": 0.147}, "H5": {"Vzz_1e21_V_per_m2": 2.73, "asymmetry": 0.06, "isotope": "2H", "quadrupole_coupling_size_MHz": 0.189, "highest_NQR_line_MHz": 0.145}, "H6": {"Vzz_1e21_V_per_m2": 2.73, "asymmetry": 0.06, "isotope": "2H", "quadrupole_coupling_size_MHz": 0.189, "highest_NQR_line_MHz": 0.145}, "H7": {"Vzz_1e21_V_per_m2": 2.78, "asymmetry": 0.05, "isotope": "2H", "quadrupole_coupling_size_MHz": 0.192, "highest_NQR_line_MHz": 0.146}, "H8": {"Vzz_1e21_V_per_m2": 2.74, "asymmetry": 0.07, "isotope": "2H", "quadrupole_coupling_size_MHz": 0.189, "highest_NQR_line_MHz": 0.145}, "Au": {"Vzz_1e21_V_per_m2": -92.1, "asymmetry": 0.13, "Vzz_axis": "towards a neighbouring C", "isotope": "197Au", "quadrupole_coupling_size_MHz": 1218, "highest_NQR_line_MHz": 611}, "Sn": {"Vzz_1e21_V_per_m2": 50.5, "asymmetry": 0.0}, "C1": {"Vzz_1e21_V_per_m2": 3.06, "asymmetry": 0.25}, "C2": {"Vzz_1e21_V_per_m2": 3.12, "asymmetry": 0.2}, "C3": {"Vzz_1e21_V_per_m2": 3.23, "asymmetry": 0.07}, "C4": {"Vzz_1e21_V_per_m2": 3.24, "asymmetry": 0.13}, "C5": {"Vzz_1e21_V_per_m2": 3.35, "asymmetry": 0.04}, "C6": {"Vzz_1e21_V_per_m2": 2.82, "asymmetry": 0.4}, "C7": {"Vzz_1e21_V_per_m2": 3.34, "asymmetry": 0.1}, "C8": {"Vzz_1e21_V_per_m2": -6.11, "asymmetry": 0.01}, "C9": {"Vzz_1e21_V_per_m2": 3.35, "asymmetry": 0.03}, "C10": {"Vzz_1e21_V_per_m2": 3.21, "asymmetry": 0.16}, "C11": {"Vzz_1e21_V_per_m2": 3.45, "asymmetry": 0.12}}}, "structure": {"cell": {"a": 14.351, "b": 18.52, "c": 7.324, "beta": 113.14}, "sites": [["N", "8f", 0.1043, 0.1944, 0.5822], ["H", "4e", 0, 0.5148, 0.25], ["H", "8f", -0.0022, 0.0833, 0.9205], ["H", "8f", 0.1027, 0.3149, 0.1002], ["H", "8f", 0.1046, 0.4475, 0.1062], ["H", "8f", 0.1206, 0.0073, 0.8476], ["H", "8f", 0.1379, 0.4069, 0.639], ["H", "8f", 0.1983, 0.4883, 0.934], ["H", "8f", 0.2401, 0.1659, 0.4401], ["Au", "4c", 0.25, 0.25, 0], ["Sn", "4e", 0, 0.19, 0.25], ["C", "4e", 0, 0.3052, 0.25], ["C", "4e", 0, 0.4562, 0.25], ["C", "8f", 0.0575, 0.3434, 0.1667], ["C", "8f", 0.0582, 0.4185, 0.1682], ["C", "8f", 0.0774, 0.0852, 0.0183], ["C", "8f", 0.11, 0.1301, 0.1852], ["C", "8f", 0.1463, 0.0427, 0.9761], ["C", "8f", 0.1575, 0.2138, 0.7393], ["C", "8f", 0.2129, 0.132, 0.3087], ["C", "8f", 0.2178, 0.4097, 0.7352], ["C", "8f", 0.2487, 0.0454, 0.0992]], "relaxed_in": "r²SCAN+rVV10", "starting_structure": "a measured one from the Crystallography Open Database"}, "ground_state": {"method": "r²SCAN+rVV10", "program": "dft", "energy_above_hull_meV_per_atom": 254, "magnetic_order": "none"}, "notes_on_the_results": {"notes": ["Among the atoms of Au, Vzz lies along 2 different directions.", "By Löwdin's projections in the DFT code, Au's d orbitals hold 9.49 electrons, and dxy + dx²−y² − (dxz + dyz)/2 − dz² is +0.38, with z along the axis of Vzz. These counts move charge from anions to cations, so they compare only between sites with like neighbours, and to about 0.03 electron. A positive imbalance makes Vzz more positive, but uneven p orbitals, which aren't counted, often outweigh it.", "The gradient at Au is less sure than the known error says. Those of linear gold(I) were 11 to 38% too small, and those of square-planar gold(III) up to 1.9 mm/s off, most of all where the measured one is near zero."]}, "run_times": {"this_property": ["r²SCAN+rVV10 single point with electric field gradients (78 atoms, 45 k-points): 91 s on 4 vCPUs (Intel Xeon).", "r²SCAN+rVV10 single point (78 atoms, 45 k-points): 42 s on 16 vCPUs (AMD EPYC).", "Together these used 17 vCPU-minutes."]}}